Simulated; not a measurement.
{"step": "Ni(CH2CHCH2)(Cp)* → Ni(CH2CCH2)(Cp)* + H*", "covered_by": "Cl*, 4 in the cell, or 3.8 a nm²", "abbreviations": {"Cp": "cyclopentadienyl, C5H5"}, "face": "δ-Ni₂Si(100)", "about": "Part of a network of reactions for the thermal atomic layer deposition of Ni2Si on itself. The slab was cut from the crystal at rev-vdW-DF2's lattice (a = 5.016, b = 3.715, c = 7.040 Å), and is 6.9 Å thick, with its lowest 44% of atoms held and Ni outermost. In rev-vdW-DF2 it had the lowest surface energy, by only 1 to 3%, of 57 endings of 9 low-index faces that aren't polar, each in its smallest cell, at chemical potentials midway between those of the film's equilibria with its two neighbouring solids. In rev-vdW-DF2's tests of this slab with Cl, CO and an adatom, a finer k-mesh than the energies' moved an energy of adsorption by up to 0.007 eV (0.5%), a wider cell (where the site was the same) by 0.009 eV (0.7%), and more held layers by 0.07 eV (5.0%), where the percentages are of those energies' mean size. The film is taken to be this form of the crystal, though it may grow in another, or be amorphous.", "method": "Plane-wave PAW DFT in our DFT code. rev-vdW-DF2 made the structures and vibrations, from starts that learned potentials proposed, and r²SCAN+rVV10, optB88-vdW and RPBE are single points on those structures. optB88-vdW is close kin to rev-vdW-DF2, so their agreement shows little. RPBE has no dispersion, so it binds large fragments too weakly, to the slab and to each other. A star marks what is adsorbed. Energies are electronic, with no zero-point energy unless they say so. PET-MAD ran with D3 dispersion. The slab is Ni48Si24, with its lowest 32 atoms held, in a cell of 1.05 nm² by 25 Å, with a dipole correction. Its k-mesh is 2×2 shifted for structures and 3×3 for energies, which are extrapolated from a Gaussian smearing of 0.2 eV. Each energy had a search for lower electronic states. rev-vdW-DF2's also tested for a magnet, and the other methods have spin only where it found one. In a bond or a structure the slab's atoms are marked (s) and the layer's (l), and z is from the slab's highest atom under the layer alone. Atoms count as bonded within 1.22 times the sum of their covalent radii plus 0.1 Å, and hollows of different stacking aren't told apart. Wavenumbers are with the slab held still, so by the reduced mass the stretch of a bond to one of its atoms is too low, by up to about half where that atom is much the lighter. The layer is held still too, so the stretch of a heavy atom's bond to one of its light atoms can be several times too low. The layer's copies are spectators, and whatever the equation names is added to them. Every structure has that same count, which stay whole on the slab but are arranged anew, and its energy is taken against the layer alone, as its own search arranged it, which needn't be the lowest way. What is added can squeeze the spectators into the rest of a small cell, which can cost more than on a wide face at this coverage. Only a metal atom that is added, bare or in a complex, may bond to spectators, and not if one of its ligands is their like. Any other bond to one counts as another species, and so as another step. Whether such a layer would form, or last at a process's temperature, isn't tested here. Each reactant and product is at its lowest found, in a cell of its own with the whole layer. But Ni(CH2CHCH2)(Cp)* was sought by landing the free molecule, so a lower form may lie behind a barrier. A path may pass through such a form, and the values still count from the given one.", "the_layer_alone_in_rev-vdW-DF2": {"copies_by_their_bonds": {"Cl to 2 Ni": 4}}, "search": "The learned potential PET-MAD began 18 scans and 40 guesses with the bonds half made, tried tops in 112 further arrangements of the spectators, and refined the lowest. DFT tried 3 of its lowest paths, and a lower one may exist. Moves between sites, of the spectators too, are taken to be faster than the step.", "known_errors": ["Against 15 barriers of small molecules on Ru, Rh, Ir and NiAl, derived from measurements (three are those of functionals that match molecular beams, one of them RPBE), the mean absolute error was 0.41 eV (46% of the mean size) in rev-vdW-DF2, 0.50 (55%) in r²SCAN+rVV10, 0.35 (39%) in optB88-vdW and 0.16 (18%) in RPBE. On average rev-vdW-DF2 put the 7 from the gas 0.56 eV (77%) too low, the 5 splittings on the surface 0.29 eV (31%) too low and the 3 recombinations 0.28 eV (22%) too high. In rev-vdW-DF2, 29 differences between them of over 0.2 eV (0.87 on average) were 58% off, and 86% had the right sign. So rev-vdW-DF2 missed our pass mark (0.2 eV and 25%, with differences under 50% off and 85% right in sign). RPBE met it. Trends between faces are barely tested. No measured case had a halogen, a precursor or a large ligand, or was on Mo or a silicide.", "In all 26 whole reactions that were checked against tabulated enthalpies (of metal halides, carbonyls and RuO₄), all four methods put the way from the gaseous precursor to the film too far uphill, by a mean 1.6 to 1.9 eV a molecule (47% to 57% of the mean size). Their spread doesn't show this error, and how it's shared among the steps is unknown.", "That check is of clean faces. Among spectators only two values were checked, water's binding among O on Ru and CO's barrier to burning among O on Rh (with 0.44 of a layer, against the measured 0.5), and the mean absolute error was 0.18 eV (20% of the mean size) in rev-vdW-DF2, 0.33 (37%) in r²SCAN+rVV10, 0.18 (21%) in optB88-vdW and 0.27 (30%) in RPBE. These are too few for a pass.", "A lower arrangement may exist. A fragment that is no step's reactant has seldom had such a start.", "Of 161 random states and tops on covered faces, a search twice as long from another seed found one lower by over 0.1 eV for 29 (18%), by 1.12 eV at most, and only a higher one for 25. It found one for 1 of the 2 that had none.", "In 14 random cases with no spin in the narrower cells, VASP's r²SCAN+rVV10 gave the saddles' heights over their two ends within 0.008 eV of this program's on average (1.0% of their mean size), and 0.04 eV at worst."], "outcome": "The top is a saddle that was converged on DFT's forces, with a negative curvature along its mode. DFT relaxations from its two sides gave the structures before and after it. Those could stop at 0.05 eV/Å, so either may be a shelf and no true minimum.", "top_above_the_reactants_eV": {"covered": {"r²SCAN+rVV10": 1.43, "optB88-vdW": 1.43, "RPBE": 1.31}, "clean": {"rev-vdW-DF2": 1.51, "r²SCAN+rVV10": 1.52, "optB88-vdW": 1.65, "RPBE": 1.68}}, "top_above_the_free_molecule_eV": {"covered": {"r²SCAN+rVV10": -1.3, "optB88-vdW": -0.87, "RPBE": 1.57, "signs": "differ, but only by RPBE's"}, "clean": {"rev-vdW-DF2": -1.75, "r²SCAN+rVV10": -2.04, "optB88-vdW": -1.45, "RPBE": 0.39}}, "rise_of_the_top_from_the_clean_face_eV": {"r²SCAN+rVV10": 0.74, "optB88-vdW": 0.58, "RPBE": 1.18, "signs": "agree"}, "entrance": "PET-MAD pressed the molecule through the layer onto the slab and lifted it off in several ways, and DFT relaxed only the highest point of the lowest one or two, with the height of its centre held and springs that keep its bonds from stretching far, which can raise it. A point whose layer then moved by over 0.8 Å is passed over, so the easiest way in may be lower. It lay 3.0 Å from the slab, and at -0.37 eV against the free molecule in rev-vdW-DF2. So no clear barrier over the gas was seen, but the potential may hide one further in.", "rates": {"about": "By transition-state theory, at kT/h over the highest in free energy of the top and the two sides, with no tunnelling, diffusion or count of equivalent paths. Where two fragments meet, a constant is per site, and is to be multiplied by both coverages. The adsorbate's atoms vibrate harmonically on a rigid slab, with imaginary modes and those under 50 cm⁻¹ raised to that, which understates the entropy of what is loosely bound. They leave out the layer's own vibrations and the entropy of its arrangements. The products apart have no energy here, so no rise to them is counted.", "°C": [200, 300, 400], "forward": {"rev-vdW-DF2_zero_point_change_to_the_top_eV": -0.17, "rev-vdW-DF2_prefactor_over_the_top_at_300_°C_per_s": "7.4e+12", "log10_rate_constant_per_s": {"rev-vdW-DF2": [-0.1, 2.2, 3.9], "r²SCAN+rVV10": [-0.6, 1.8, 3.5], "optB88-vdW": [-0.6, 1.8, 3.5], "RPBE": [0.6, 2.8, 4.4], "range": [1.2, 1.0, 0.9], "range_without_RPBE": [0.5, 0.4, 0.4]}}, "from_the_gas": {"about": "Of an ideal gas that is trapped at every collision, and then either leaves or takes this step, on 15 sites a nm². It assumes a free way to where the path begins, which may be a ready hole in the layer, so the real chance may be orders of magnitude lower.", "collisions_per_site_and_s_at_10_Pa": [6300.0, 5700.0, 5300.0], "log10_chance_per_collision_if_the_way_in_is_free": {"rev-vdW-DF2": [0.0, 0.0, 0.0], "r²SCAN+rVV10": [0.0, 0.0, 0.0], "optB88-vdW": [0.0, 0.0, 0.0], "RPBE": [-22.0, -19.2, -17.2], "range": [22.0, 19.2, 17.2], "range_without_RPBE": [0.0, 0.0, 0.0]}}}, "in_rev-vdW-DF2": {"apart": {"Ni(CH2CHCH2)(Cp)*": "Ni to 3 Ni and 2 Si; C to 1 Ni (×5)"}, "along_the_path": {"before": {"eV_against_the_top_on_the_structures_mesh": -1.28, "parting_C5–H6_Å": 1.1, "bonded": "Ni to 3 Ni and 2 Si; C to 1 Ni (×5)"}, "top": {"eV_against_the_top_on_the_structures_mesh": 0.0, "parting_C5–H6_Å": 1.86, "bonded": "Ni to 4 Ni and 2 Si; C to 1 Ni (×4); C to 2 Ni; H to 1 Ni"}, "after": {"eV_against_the_top_on_the_structures_mesh": -0.28, "parting_C5–H6_Å": 2.82, "bonded": "Ni to 4 Ni and 2 Si; C to 1 Ni (×4); C to 2 Ni; H to 2 Ni and 1 Si"}}, "at_the_top": {"bonds_to_the_slab_Å": {"Ni1–Si(s)": [2.38, 2.4], "Ni1–Ni(s)": [2.56, 2.63, 2.7, 2.71], "C2–Ni(s)": [2.15], "C5–Ni(s)": [1.93, 2.07], "H6–Ni(s)": [1.48], "C10–Ni(s)": [2.07], "C12–Ni(s)": [2.11], "C18–Ni(s)": [2.11]}, "own_bonds_Å": {"Ni1–C7": 2.06, "C5–C7": 1.44, "C10–C12": 1.42, "Ni1–C14": 2.12, "C12–C14": 1.48, "Ni1–C16": 2.12, "C14–C16": 1.43, "C10–C18": 1.47, "C16–C18": 1.45}, "bader_charge_e": -0.29, "bader_charges_e": {"Ni1": 0.21, "C2": -0.1, "C5": -0.23, "C7": -0.14, "C10": -0.12, "C12": -0.12, "C14": -0.12, "C16": -0.1, "C18": -0.12}, "work_function_eV": {"the_layer_alone": 5.83, "with_it": 4.81}, "wavenumbers_cm-1": "437i 101 113 130 157 169 182 204 243 269 282 289 317 356 378 433 466 529 577 594 602 666 735 742 753 772 777 852 872 875 942 950 966 983 1010 1034 1050 1070 1104 1237 1282 1301 1350 1360 1387 1392 1479 1918 2939 3011 3011 3081 3096 3101 3103 3111 3127", "to_the_nearest_spectators_Å": ["H19–Cl(l) 2.44", "H9–Cl(l) 2.44", "H11–Cl(l) 2.62"]}}, "notes": ["In RPBE the reactant lies above the free molecule at this structure, so barriers and rates from that state mean little there."], "doubts": ["Some of these results are doubtful; see the notes after them."], "notes_on_the_results": {"doubts": ["Ni(CH2CHCH2)(Cp)* on the clean face has a ring that lies on the slab, and holds its Ni by only one carbon, so it's well on the way to splitting."]}, "run_times": ["a search for a fragment's layers with the learned potential PET-MAD (86 atoms): 2,637 s on 16 vCPUs (AMD EPYC).", "anneals by molecular dynamics, and relaxations with a learned potential, and not DFT (76 atoms): 94 s on one shared H100.", "relaxations with a learned potential, and not DFT (76 atoms): 1 s on one shared H100.", "rev-vdW-DF2 relaxation of a slab in our DFT code, 5 runs (76 atoms): 39 to 94 s each on 16 vCPUs (AMD EPYC, Intel Xeon).", "rev-vdW-DF2 single point on a slab in our DFT code, with a search for lower electronic states, 4 runs (76 to 95 atoms): 23 to 317 s each on 16 vCPUs (AMD EPYC).", "a search for a fragment's poses with the learned potential PET-MAD (91 atoms): 1,487 s on 16 vCPUs (AMD EPYC).", "a search for a step's saddles with the learned potential PET-MAD, 2 runs (91 to 95 atoms): 1,680 to 2,545 s each on 16 vCPUs (AMD EPYC).", "a search for a fragment's poses among spectators with the learned potential PET-MAD (95 atoms): 1,187 s on 16 vCPUs (AMD EPYC).", "rev-vdW-DF2 search for a saddle and its ends in our DFT code, with the learned potential PET-MAD choosing the steps (95 atoms): 1,837 s on 16 vCPUs (AMD EPYC).", "r²SCAN+rVV10 single point on a slab in our DFT code, with a search for lower electronic states, 2 runs (76 to 95 atoms): 289 to 302 s each on 16 vCPUs (Intel Xeon).", "optB88-vdW single point on a slab in our DFT code, with a search for lower electronic states, 2 runs (76 to 95 atoms): 61 to 82 s each on 16 vCPUs (AMD EPYC, Intel Xeon).", "RPBE single point on a slab in our DFT code, with a search for lower electronic states, 2 runs (76 to 95 atoms): 45 to 53 s each on 16 vCPUs (AMD EPYC).", "rev-vdW-DF2 force constants of an adsorbate by finite differences in our DFT code, 4 runs (95 atoms): 356 to 1,792 s each on 16 vCPUs (AMD EPYC, Intel Xeon)."]}